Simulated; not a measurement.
{"series": "Single impacts of Ar on Ge(100)-(2×1), with one Cl on each dimer atom, along the normal, aimed at point 2 of an evenly scattered sequence", "what_changes": "the impact's energy", "about": "These values are gathered from the members' own records, and the series may have further members that aren't given here. A pair of members is compared in the methods that have both. The methods disagree on it if two put it in opposite orders, each by more than any stated margin, and it's otherwise too close to tell if one is within that margin. Signs are counted likewise. A percentage is null where the mean size is within the margin. Agreement between methods doesn't show that they're right.", "quantities": [{"quantity": "the share of its energy that the projectile takes away, in %", "methods_and_checks": ["Each value is from one trajectory of a neutral atom into a slab at rest, by Born–Oppenheimer dynamics in VASP in the functional that is named. It hasn't been checked against measurements. The periodic cells are small, which can change what leaves and the damage. Such cells were tested against much larger ones with Ar, on a learned potential. Where either cell lost an atom off its top, both lost as many in about 70%. The counts of broken bonds differed by 28% of their mean. Bonds are judged by distance."], "members": [{"member": "25 eV", "note": "In r²SCAN: The Ar is reflected, and keeps 3.25 eV (13.0% of its energy). Nothing else leaves within 495 fs. Once relaxed, atoms of the slab that have moved by over 1 Å: 2 Ge (the deepest began 4.0 Å beneath the host's top). The furthest move is 2.15 Å. Bonds between its remaining atoms that are broken: 4 Ge–Ge. New ones: 4 Ge–Ge (2.48 to 2.49 Å).", "r²SCAN": 13.0}, {"member": "50 eV", "note": "In r²SCAN: The Ar is reflected, and keeps 8.90 eV (17.8% of its energy). Knocked out through the back: Ge. The impact reaches the slab's back, so the slab wasn't relaxed. Its own record lists a doubt.", "r²SCAN": 17.8}]}, {"quantity": "the projectile's greatest depth beneath the host's highest atom, in Å", "methods_and_checks": ["Each value is from one trajectory of a neutral atom into a slab at rest, by Born–Oppenheimer dynamics in VASP in the functional that is named. It hasn't been checked against measurements."], "members": [{"member": "25 eV", "r²SCAN": 1.19}, {"member": "50 eV", "note": "Its own record lists a doubt.", "r²SCAN": 1.52}]}, {"quantity": "the greatest kinetic energy of any of the slab's atoms, in eV", "methods_and_checks": ["Each value is from one trajectory of a neutral atom into a slab at rest, by Born–Oppenheimer dynamics in VASP in the functional that is named. It hasn't been checked against measurements."], "members": [{"member": "25 eV", "r²SCAN": 11.7}, {"member": "50 eV", "note": "Its own record lists a doubt.", "r²SCAN": 29.53}]}, {"quantity": "the potential energy at the step with the greatest force on the projectile, in eV", "methods_and_checks": ["Single points in VASP on structures from one r²SCAN trajectory for each member, counted from the slab at rest and the projectile far away. All the methods share those structures, and what an impact leaves is partly chance, so their agreement doesn't make a jump between members a trend. No such energy has been checked against a measurement."], "members": [{"member": "25 eV", "r²SCAN": 17.67, "r²SCAN+rVV10": 17.43, "PBEsol": 16.62, "RPBE": 18.32}, {"member": "50 eV", "note": "Its own record lists a doubt.", "r²SCAN": 32.45, "r²SCAN+rVV10": 32.22, "PBEsol": 31.12, "RPBE": 33.05}], "agreement": {"margin": 0.2, "all methods": {"on_each_member's_sign": {"agree": 2, "disagree": 0}, "on_each_pair's_order": {"agree": 1, "disagree": 0}}, "r²SCAN+rVV10 against r²SCAN": {"on_each_member's_sign": {"agree": 2, "disagree": 0}, "on_each_pair's_order": {"agree": 1, "disagree": 0}, "mean_difference": -0.235, "mean_absolute_difference_as_percent_of_the_mean_size": 0.9, "mean_absolute_difference_in_changes_between_members_as_percent_of_their_mean_size": 0.1}, "PBEsol against r²SCAN": {"on_each_member's_sign": {"agree": 2, "disagree": 0}, "on_each_pair's_order": {"agree": 1, "disagree": 0}, "mean_difference": -1.19, "mean_absolute_difference_as_percent_of_the_mean_size": 4.7, "mean_absolute_difference_in_changes_between_members_as_percent_of_their_mean_size": 1.9}, "RPBE against r²SCAN": {"on_each_member's_sign": {"agree": 2, "disagree": 0}, "on_each_pair's_order": {"agree": 1, "disagree": 0}, "mean_difference": 0.625, "mean_absolute_difference_as_percent_of_the_mean_size": 2.5, "mean_absolute_difference_in_changes_between_members_as_percent_of_their_mean_size": 0.3}}}]}